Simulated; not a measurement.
{"formula": "CuInS2", "space_group": "P-4m2", "property": "point defect", "of": {"defect": "interstitial H"}, "method": {"name": "HSE06 supercell at one k-point, with the atoms relaxed from where r²SCAN left them after a search in PBEsol, and corrected for its size, with r²SCAN's changes of energy in a larger supercell of 96 atoms", "program": "VASP 6.6.1, with our DFT code for the band gap and the permittivities, and pydefect 0.10.1 for the correction", "known_error": "Hydrogen's levels were 0.09 eV from measured ones on average in eight semiconductors; those tests had no larger supercell and no relaxation in the hybrid."}, "notes": ["Charges from +1 to −1 were calculated, in a supercell of 48 atoms whose images lie 10.4 Å apart. There, at one mean-value k-point, away from Γ, VASP relaxed 15 defect structures with PBEsol, and then, with r²SCAN, the best at each charge that the defect held. A relaxation stops, often at its first step in the second functional, once it is predicted to gain under 4 meV more in the first or 8 meV in the second, and that gain is counted. One that runs out of steps may have up to 50 meV left. The size correction (after Kumagai and Oba) uses a static permittivity of 11.7 to 12.3 by axis. Across a direct gap of only 0.32 eV that permittivity may be too large, and so the correction too small.", "Only its likeliest places were calculated, so a lower one may have been missed. Only the nearest neighbours are listed, so longer bonds may be left out.", "A shallow level's depth isn't the hybrid's own, since the model takes its mass and permittivity from the study in r²SCAN.", "The remaining notes are on the crystal's structure and ground state.", "r²SCAN puts Cu's and Ag's filled d levels too high, so such a compound's gap is typically 0.6 to 1.1 eV too narrow, and can close."], "caution": "Some of these results are doubtful; see the notes after them.", "values": {"host_band_gap_eV": 1.19, "stable_charges": [1, 0], "transition_levels": [{"charges": "+1/0", "above_valence_band_eV": 1.18, "below_conduction_band_eV": 0.01, "kind": "shallow donor"}]}, "structure": {"cell": {"a": 3.932, "c": 5.49}, "sites": [["Cu", "1a", 0, 0, 0], ["In", "1c", 0.5, 0.5, 0.5], ["S", "2g", 0, 0.5, 0.2222]], "relaxed_in": "r²SCAN", "starting_structure": "a calculated one from the Open Quantum Materials Database"}, "ground_state": {"method": "r²SCAN", "program": "our DFT code", "energy_above_hull_meV_per_atom": 0, "magnetic_order": "none"}, "notes_on_the_results": {"notes": ["VASP then relaxed the perfect cell and three of the defect's structures in HSE06, on the same lattice. The perfect cell's atoms moved by up to 0.04 Å, which gained 0.12 eV, and the defect's structures were given the same moves beforehand. The valence-band top is the perfect cell's highest level, moved by r²SCAN's step from its k-point to the true top. The gap of 1.19 eV is HSE06's by our DFT code on r²SCAN's structure, plus the 0.07 eV by which relaxing widened it at the cell's k-point.", "With r²SCAN, VASP also relaxed the states that are stable or nearly so in a larger supercell, of 96 atoms whose images lie 13.5 Å apart, and corrected them likewise. That changed their energies by +0.01 eV at +1 and +0.04 eV at −1. HSE06 wasn't run in that cell, and its energies at those charges are given the same changes.", "As the Fermi level rises through the gap, the defect's charge goes from +1 to 0. (+1/0) is shallow: no deeper state of its electron was found, and a hydrogen-like model with a calculated band mass of 0.12 free-electron masses binds it by roughly 0.011 eV. No negative state was found to be stable in the gap (though the crossing (+1/−1) lies only 0.02 eV inside the conduction band).", "Counting from the valence-band top, the study from r²SCAN's energies, in HSE06's gap of 1.12 eV on r²SCAN's structure, has (+1/0) shallow, about 0.011 eV from the conduction-band bottom by a hydrogen-like model; (0/−1) at 1.12 eV.", "At a charge of +1, it has 1 S at 1.37 Å.", "At a charge of −1 it can rearrange, but the best such structure that was found misses being stable by 0.06 eV where it comes nearest: it has 2 In at 1.95 Å.", "In HSE06 some of the charge is in a band at a charge of 0, so that state is left out.", "The defect's own relaxation in HSE06 gained 0.03 eV at +1 and 0.03 eV at −1.", "From H₂ gas at 1000 K and 1 bar, whatever else that would form, H⁺ costs 0.86 eV with the Fermi level at the valence-band top.", "These further numbers aren't settled. A state at a charge of 0 isn't counted, since some of the charge is in a band. If it is counted, then by HSE06's own states, at +1, 0 and −1, (+1/0) lies 0.70 eV inside the conduction band. The energy of so spread an electron depends on the cell. At its one k-point, the perfect crystal's lowest empty level lies 1.04 eV above the conduction-band bottom, and the electron gains up to 0.13 eV by exchange with itself.", "Another form of this crystal is 1 meV per atom lower, so this one may be unstable to a distortion that this supercell can't hold."]}, "run_times": {"this_property": ["Our DFT code, r²SCAN single point (4 atoms, 96 k-points): 11 s on 4 vCPUs (AMD EPYC 7R43).", "Our DFT code, HSE06 single point with band energies (4 atoms, 245 k-points, bands at 4 k-points): 37 s on 16 vCPUs (AMD EPYC).", "Our DFT code, r²SCAN single point with band energies (4 atoms, 216 k-points, bands at 4 k-points): 7 s on 4 vCPUs (AMD EPYC).", "Our DFT code, r²SCAN DFPT Γ-point phonons, permittivity and Born charges with their ground state (4 atoms, 490 k-points, 5,415-point k-mesh for the density and further k-points of its own for the field's response): 2.0 min on 4 vCPUs (Intel Xeon Platinum 8488C).", "pydefect, finite-size charge corrections, 19 runs: 2 to 3 s each on 4 vCPUs, summing to 43 s.", "Its runs, timed or not, include those on the perfect crystal, and the semilocal search for the defect's structures."]}}